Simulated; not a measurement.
{"material": "amorphous B₂O₃ on 4H-SiC", "family": "amorphous insulators on GaN and silicon carbide", "design": {"channel": "4H-SiC", "host": "B", "guest": null, "share": 0.1, "nitrogen": 0}, "what": "band alignment of amorphous B₂O₃ on 4H-SiC(0001)", "method": "The line-up is the mean of 10 stacks in r²SCAN, and the insulator's edges are the median of 6 vibrating cells in dielectric-dependent PBE0. All were quenched with the learned potential PET-MAD. The channel's edges are HSE06's, with spin–orbit coupling. The code is our DFT code, but for the channel's lattice and spin–orbit shift and the permittivity, which are VASP's. The interfaces are abrupt, with no interlayer. A stack has a gap if r²SCAN gives it over 0.3 eV at its one k-point. The others are averaged in, and the barriers are unsound if they are the majority. The optical permittivity is from r²SCAN in VASP.", "check_against_measurements": {"summary": "Barriers for holes were compared with 18 photoemission values from three groups, mostly of simple oxides on GaN. A change of insulator within one group's values was 0.63 eV off, against 1.03 eV for predicting no change, but among the metal oxides alone it was hardly better than predicting no change. Barriers for electrons failed the same check (1.6 eV off, no better than no change), and oxynitrides, the interface's own dipole and the other properties are unchecked.", "properties": {"barrier for holes": {"bar": "missed, with an error in a change of 0.63 eV, where 0.5 was allowed and predicting no change gives 1.03", "least_change_taken_as_resolved": "0.65 eV"}}, "failed": {"barrier for electrons": "an error in a change of 1.63 eV, against a bar of 0.50 and 1.60 for predicting no change"}}, "known_limit": "Against 12 measured cases on GaN and SiC, ten of this method's conduction edges were within about 0.8 eV, as often high as low. MgO's was about 3 eV too low, and that of an oxide of Al and Ti 1.5 eV too high. So a change in the barrier for electrons between insulators was no better than predicting none.", "caveats": ["By our own rule, a cell is partly crystallised if its cations' strongest Bragg peak is over half a perfect crystal's. Glassy ones have 0.15 to 0.4 of it, and some lie between.", "The hybrid's gaps of these glasses can miss those of real films by about 2 eV either way. Silica's is 9.9 eV against a measured 8.9 (Afanas'ev and Stesmans, 2000), and MgO's barriers on GaN are 2.3 eV for holes and 0.1 for electrons, against a measured 1.2 and 2.8 (Supardan and colleagues, 2019)."], "percent_of_stacks_with_a_gap": 100.0, "channel_gap_ev": 3.137, "values": {"electron_barrier_ev": 3.638, "hole_barrier_ev": 3.609, "insulator_gap_ev": 10.384, "density_g_cm3": 1.553, "optical_permittivity": 1.93}, "standard_errors_of_sampling": {"electron_barrier_ev": 0.167, "hole_barrier_ev": 0.208, "insulator_gap_ev": 0.211, "density_g_cm3": 0.052, "optical_permittivity": 0.038}, "partly_crystallised_but_counted_with_the_rest": {"stacks": "0 of 10", "cells_of_the_glass": "0 of 6"}, "definitions": "The barrier for holes is the channel's valence edge less the insulator's, and that for electrons is the insulator's conduction edge less the channel's. By our own rule, the glass's valence edge passes over one filled level for every 20 anions, which in oxides usually puts it 0.2 to 0.7 eV under the highest, and with nitrogen can put it further. Its conduction edge passes over up to as many empty levels that are spread over fewer than ten atoms.", "run_times": ["r²SCAN and HSE06 on the channel's crystal in our DFT code (8 atoms): 8 s on 16 vCPUs (Intel Xeon).", "melt, quench and vibrations of the glass with PET-MAD, 6 runs (130 atoms): 1,594 to 1,760 s each on 4 vCPUs (Intel Xeon).", "r²SCAN relaxation of the glass in our DFT code, 6 runs (130 atoms): 505 to 1,236 s each on 16 vCPUs (AMD EPYC, Intel Xeon).", "levels of the glass in our DFT code, once with HSE06 and twice with dielectric-dependent PBE0, 6 runs (130 atoms): 222 to 370 s each on 16 vCPUs (AMD EPYC, Intel Xeon).", "melt and quench of the insulator on the channel with PET-MAD, 10 runs (305 atoms): 872 to 2,175 s each on 16 vCPUs (AMD EPYC, Intel Xeon).", "r²SCAN relaxation of the stack in our DFT code, 10 runs (401 atoms): 221 to 956 s each on 16 vCPUs (AMD EPYC, Intel Xeon)."]}